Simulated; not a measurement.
{"formula": "LaBr2", "space_group": "P6_3/mmc", "property": "relaxed structure and formation energy", "method": {"name": "r²SCAN+rVV10", "program": "dft", "known_error": "On layered crystals in our tests, it missed measured formation enthalpies by 0.08 eV per atom and volumes by 1.9% on average. Its competing phases and elements may have used any of our builds. Put on one zero, their energies agreed within 0.13 meV per atom in nine of ten, but about one magnetic run in fifty ended in another state."}, "notes": ["A learned potential took the relaxation's first steps, and DFT finished it. No distortion of lower symmetry was looked for, except any that an order of spins or orbitals brings, so the crystal may be unstable against one.", "The hull is built from a list of measured and predicted phases of these elements, in the same method. Most of those were relaxed by a learned potential and then loosely by DFT, which in a few left the potential's cell as it was.", "The formation energy is relative to double hcp La and solid Br₂.", "r²SCAN+rVV10 can choose the wrong magnetic order, or give one to a crystal that really has none."], "caution": "Some of these results are doubtful; see the notes after them.", "values": {"formation_energy_eV_per_atom": -2.059, "energy_above_hull_meV_per_atom": 19, "cohesive_energy_eV_per_atom": 4.46, "band_gap_eV": 0.88, "gap_is_direct": false, "least_direct_gap_eV": 1.26, "density_g_per_cm3": 4.93, "volume_Å3_per_atom": 33.52, "magnetic_order": "antiferromagnetic", "kind_of_order_is_decided_in_this_method": false, "net_moment_μB_per_formula_unit": 0.0, "dimensions_of_bonding": 2, "is_polar": false, "nearest_neighbours_Å": {"La–Br": 3.05}, "neighbours": {"La": "6 Br at 3.05 Å [LaBr₆ trigonal prism]", "Br": "3 La at 3.05 Å"}, "lowest_mixture_of_other_formulas": [{"formula": "La2Br5", "space_group": "P2_1/m", "share_of_atoms": 0.778, "formation_energy_eV_per_atom": -2.213, "structure_is_from": "the Materials Project"}, {"formula": "LaBr", "space_group": "P6_3/mmc", "share_of_atoms": 0.222, "formation_energy_eV_per_atom": -1.605, "structure_is_by_analogy": true}], "energy_above_that_mixture_meV_per_atom": 19}, "measured": ["Measured at an unlisted temperature: a = 4.099 Å and c = 13.900 Å (Krämer et al., Zeitschrift für anorganische und allgemeine Chemie 575, 61, 1989; COD 1540321). The relaxed volume is 0.5% smaller. In the measured cell, the relaxed fractional coordinates put every atom within 0.03 Å of its measured place.", "Measured: volume 33.71 Å³/atom (diffraction)."], "structure": {"cell": {"a": 4.094, "c": 13.86}, "sites": [["La", "2b", 0, 0, 0.25], ["Br", "4f", "1/3", "2/3", 0.1109]], "relaxed_in": "r²SCAN+rVV10", "before_relaxation": {"source": "a measured one from the Crystallography Open Database", "space_group": "P6_3/mmc", "cell": {"a": 4.099, "c": 13.9}, "sites": [["La", "2b", 0, 0, 0.25], ["Br", "4f", "1/3", "2/3", 0.1093]]}}, "notes_on_the_results": {"notes": ["Through its 6 Br, La shares edges with 6 La.", "The strongest bonds, judged by their lengths, form layers, and the shortest contact between those is Br–Br at 3.88 Å.", "Another structure of this formula, one built by analogy with a form of LaI₂, in space group I4/mmm, lies 4 meV per atom below the crystal, which counts as a tie, and its volume is about 13% smaller.", "The magnetic order is undecided, since the lowest states are too close to rank with confidence.", "The gap depends on the order: in r²SCAN+rVV10 and on the same k-points, another state, with a net moment of 1.0 μB per formula unit, has a gap that is 0.08 eV narrower.", "The band gap is indirect, from H to M. The least direct gap lies at L.", "At its size, the gap in r²SCAN+rVV10 is typically 20 to 40% too narrow, by our tests, and can be under half the real one."]}, "run_times": {"relaxation_and_ground_state": ["r²SCAN+rVV10 single point, 8 runs (6 atoms): from 6 s (147 k-points, light settings) to 19 s (400 k-points, spin-polarised) on 4 vCPUs (AMD EPYC), summing to 82 s.", "r²SCAN+rVV10 single point, 7 runs (spin-polarised, light settings): from 6 s (12 atoms, 72 k-points) to 19 s (24 atoms, 48 k-points) on 16 vCPUs (AMD EPYC), summing to 71 s.", "r²SCAN+rVV10 relaxation, 3 runs (6 atoms, spin-polarised): from 7 s (147 k-points, 6 steps) to 10 s (243 k-points, 2 steps) on 16 vCPUs (AMD EPYC), summing to 27 s.", "r²SCAN+rVV10 single point with band energies, 2 runs (6 atoms, 243 k-points, spin-polarised): 7 s (bands at 39 k-points) and 11 s (bands at 80 k-points) on 16 vCPUs (AMD EPYC).", "r²SCAN+rVV10 single point with band energies (6 atoms, 243 k-points, bands at 18 k-points, spin-polarised): 18 s on 4 vCPUs (AMD EPYC).", "Together these used 38 vCPU-minutes."]}}